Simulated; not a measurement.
{"material": "amorphous Ta₀.₇Si₀.₃O₂.₃₅ on GaN", "family": "amorphous insulators on GaN and silicon carbide", "design": {"channel": "GaN", "host": "Ta", "guest": "Si", "share": 0.3, "nitrogen": 0}, "what": "one periodic stack of amorphous Ta₀.₇Si₀.₃O₂.₃₅ and GaN(0001), with two interfaces", "formula": "Ga120Ta22H18N120O84Si10", "method": "Quenched from the melt with the learned potential PET-MAD, and partly relaxed in r²SCAN with the channel's inner planes held. The barriers use this stack's line-up, HSE06 edges for the channel, and dielectric-dependent PBE0 edges for the vibrating glass. The channel is two mirrored halves, whose backs are capped with hydrogen and face each other across a gap.", "check_against_measurements": {"summary": "Barriers for holes were compared with 18 photoemission values from three groups, mostly of simple oxides on GaN. A change of insulator within one group's values was 0.63 eV off, against 1.03 eV for predicting no change, but among the metal oxides alone it was hardly better than predicting no change. Barriers for electrons failed the same check (1.6 eV off, no better than no change), and oxynitrides, the interface's own dipole and the other properties are unchecked.", "properties": {"barrier for holes": {"bar": "missed, with an error in a change of 0.63 eV, where 0.5 was allowed and predicting no change gives 1.03", "least_change_taken_as_resolved": "0.65 eV"}}, "failed": {"barrier for electrons": "an error in a change of 1.63 eV, against a bar of 0.50 and 1.60 for predicting no change"}}, "known_limit": "Against 12 measured cases on GaN and SiC, ten of this method's conduction edges were within about 0.8 eV, as often high as low. MgO's was about 3 eV too low, and that of an oxide of Al and Ti 1.5 eV too high. So a change in the barrier for electrons between insulators was no better than predicting none.", "caveats": ["By our own rule, a cell is partly crystallised if its cations' strongest Bragg peak is over half a perfect crystal's. Glassy ones have 0.15 to 0.4 of it, and some lie between.", "The hybrid's gaps of these glasses can miss those of real films by about 2 eV either way. Silica's is 9.9 eV against a measured 8.9 (Afanas'ev and Stesmans, 2000), and MgO's barriers on GaN are 2.3 eV for holes and 0.1 for electrons, against a measured 1.2 and 2.8 (Supardan and colleagues, 2019)."], "against_photoemission": "This very pair wasn't compared. In the check's Ta₂O₅ on GaN, the insulator's conduction edge over the channel's valence edge is 0.78 eV above one group's measured value, and the barrier for holes is 0.44 eV above one group's measured value. This design may miss by another amount.", "quench_ps": 13.8, "partly_crystallised": false, "strongest_bragg_peak_of_the_cations": 0.376, "barriers_ev": {"electrons": 1.11, "holes": 1.917}, "r2scan_gap_at_one_k_point_ev": 2.016, "largest_force_left_ev_angstrom": 0.106, "structure_from_learned_potential": {"lattice_angstrom": [[9.567, 5.524, 0.0], [-9.567, 5.524, 0.0], [0.0, 0.0, 46.404]], "sites_fractional": [["Ga", 0.0013, 0.5032, 0.601], ["Ga", 0.1702, 0.8367, 0.604], ["Ga", 0.002, 0.001, 0.6074], ["Ga", 0.1578, 0.3262, 0.6078], ["Ga", 0.3372, 0.6623, 0.6053], ["Ga", 0.3339, 0.1679, 0.6037], ["Ga", 0.5017, 0.5, 0.602], ["Ga", 0.6652, 0.8287, 0.6069], ["Ga", 0.5017, 0.9992, 0.6023], ["Ga", 0.6671, 0.3324, 0.5999], ["Ga", 0.8358, 0.6698, 0.6041], ["Ga", 0.8328, 0.1718, 0.6044], ["N", 0.1744, 0.6711, 0.591], ["N", 0.3362, 0.003, 0.5902], ["N", 0.1647, 0.166, 0.592], ["N", 0.3272, 0.49, 0.5916], ["N", 0.5014, 0.8301, 0.5911], ["N", 0.5002, 0.3333, 0.5889], ["N", 0.6678, 0.6675, 0.5901], ["N", 0.8321, 0.0003, 0.5935], ["N", 0.6679, 0.1667, 0.5884], ["N", 0.8326, 0.5025, 0.5899], ["N", 0.0035, 0.8372, 0.5909], ["N", 0.0002, 0.3333, 0.5901], ["Ga", 0.169, 0.6684, 0.5487], ["Ga", 0.3338, 0.0007, 0.5484], ["Ga", 0.1657, 0.1668, 0.5495], ["Ga", 0.3312, 0.4977, 0.5492], ["Ga", 0.5006, 0.8323, 0.549], ["Ga", 0.4993, 0.3331, 0.5476], ["Ga", 0.6672, 0.6674, 0.5484], ["Ga", 0.8331, 0.9996, 0.55], ["Ga", 0.6673, 0.1663, 0.5474], ["Ga", 0.8333, 0.5011, 0.5479], ["Ga", 0.0008, 0.8347, 0.549], ["Ga", 0.0004, 0.3324, 0.5485], ["N", 0.0, 0.5, 0.5349], ["N", 0.1667, 0.8333, 0.5349], ["N", 0.0, 0.0, 0.5349], ["N", 0.1667, 0.3333, 0.5349], ["N", 0.3333, 0.6667, 0.5349], ["N", 0.3333, 0.1667, 0.5349], ["N", 0.5, 0.5, 0.5349], ["N", 0.6667, 0.8333, 0.5349], ["N", 0.5, 0.0, 0.5349], ["N", 0.6667, 0.3333, 0.5349], ["N", 0.8333, 0.6667, 0.5349], ["N", 0.8333, 0.1667, 0.5349], ["Ga", 0.0, 0.5, 0.4927], ["Ga", 0.1667, 0.8333, 0.4927], ["Ga", 0.0, 0.0, 0.4927], ["Ga", 0.1667, 0.3333, 0.4927], ["Ga", 0.3333, 0.6667, 0.4927], ["Ga", 0.3333, 0.1667, 0.4927], ["Ga", 0.5, 0.5, 0.4927], ["Ga", 0.6667, 0.8333, 0.4927], ["Ga", 0.5, 0.0, 0.4927], ["Ga", 0.6667, 0.3333, 0.4927], ["Ga", 0.8333, 0.6667, 0.4927], ["Ga", 0.8333, 0.1667, 0.4927], ["N", 0.1667, 0.6667, 0.4789], ["N", 0.3333, 1.0, 0.4789], ["N", 0.1667, 0.1667, 0.4789], ["N", 0.3333, 0.5, 0.4789], ["N", 0.5, 0.8333, 0.4789], ["N", 0.5, 0.3333, 0.4789], ["N", 0.6667, 0.6667, 0.4789], ["N", 0.8333, 1.0, 0.4789], ["N", 0.6667, 0.1667, 0.4789], ["N", 0.8333, 0.5, 0.4789], ["N", 0.0, 0.8333, 0.4789], ["N", 1.0, 0.3333, 0.4789], ["Ga", 0.1667, 0.6667, 0.4367], ["Ga", 0.3333, 1.0, 0.4367], ["Ga", 0.1667, 0.1667, 0.4367], ["Ga", 0.3333, 0.5, 0.4367], ["Ga", 0.5, 0.8333, 0.4367], ["Ga", 0.5, 0.3333, 0.4367], ["Ga", 0.6667, 0.6667, 0.4367], ["Ga", 0.8333, 1.0, 0.4367], ["Ga", 0.6667, 0.1667, 0.4367], ["Ga", 0.8333, 0.5, 0.4367], ["Ga", 0.0, 0.8333, 0.4367], ["Ga", 1.0, 0.3333, 0.4367], ["N", 0.0, 0.5, 0.4229], ["N", 0.1667, 0.8333, 0.4229], ["N", 0.0, 0.0, 0.4229], ["N", 0.1667, 0.3333, 0.4229], ["N", 0.3333, 0.6667, 0.4229], ["N", 0.3333, 0.1667, 0.4229], ["N", 0.5, 0.5, 0.4229], ["N", 0.6667, 0.8333, 0.4229], ["N", 0.5, 0.0, 0.4229], ["N", 0.6667, 0.3333, 0.4229], ["N", 0.8333, 0.6667, 0.4229], ["N", 0.8333, 0.1667, 0.4229], ["Ga", 0.0, 0.5, 0.3808], ["Ga", 0.1667, 0.8333, 0.3808], ["Ga", 0.0, 0.0, 0.3808], ["Ga", 0.1667, 0.3333, 0.3808], ["Ga", 0.3333, 0.6667, 0.3808], ["Ga", 0.3333, 0.1667, 0.3808], ["Ga", 0.5, 0.5, 0.3808], ["Ga", 0.6667, 0.8333, 0.3808], ["Ga", 0.5, 0.0, 0.3808], ["Ga", 0.6667, 0.3333, 0.3808], ["Ga", 0.8333, 0.6667, 0.3808], ["Ga", 0.8333, 0.1667, 0.3808], ["N", 0.1667, 0.6667, 0.367], ["N", 0.3333, 1.0, 0.367], ["N", 0.1667, 0.1667, 0.367], ["N", 0.3333, 0.5, 0.367], ["N", 0.5, 0.8333, 0.367], ["N", 0.5, 0.3333, 0.367], ["N", 0.6667, 0.6667, 0.367], ["N", 0.8333, 1.0, 0.367], ["N", 0.6667, 0.1667, 0.367], ["N", 0.8333, 0.5, 0.367], ["N", 0.0, 0.8333, 0.367], ["N", 1.0, 0.3333, 0.367], ["H", 0.3333, 1.0, 0.345], ["H", 0.1667, 0.1667, 0.345], ["H", 0.3333, 0.5, 0.345], ["H", 0.5, 0.8333, 0.345], ["H", 0.6667, 0.6667, 0.345], ["H", 0.6667, 0.1667, 0.345], ["H", 0.8333, 0.5, 0.345], ["H", 0.0, 0.8333, 0.345], ["H", 1.0, 0.3333, 0.345], ["Ga", 0.0018, 0.5041, 0.999], ["Ga", 0.1714, 0.8354, 0.9969], ["Ga", 0.0059, 0.006, 0.9993], ["Ga", 0.1667, 0.338, 0.0009], ["Ga", 0.3344, 0.6667, 0.9996], ["Ga", 0.3389, 0.1676, 0.9991], ["Ga", 0.5, 0.4951, 0.0016], ["Ga", 0.666, 0.8302, 0.0005], ["Ga", 0.501, 0.9987, 0.9991], ["Ga", 0.6655, 0.3345, 0.001], ["Ga", 0.8347, 0.6673, 0.9987], ["Ga", 0.8338, 0.1723, 0.9992], ["N", 0.1701, 0.6698, 0.0131], ["N", 0.3356, 0.9999, 0.0133], ["N", 0.173, 0.1728, 0.0135], ["N", 0.3369, 0.5027, 0.0141], ["N", 0.501, 0.8327, 0.0143], ["N", 0.5005, 0.3317, 0.0153], ["N", 0.6673, 0.6656, 0.0141], ["N", 0.8338, 0.0022, 0.0119], ["N", 0.6653, 0.1662, 0.0136], ["N", 0.8333, 0.5016, 0.0137], ["N", 0.0032, 0.8356, 0.0119], ["N", 0.9983, 0.3362, 0.0142], ["Ga", 0.1674, 0.6676, 0.0552], ["Ga", 0.3337, 0.9997, 0.0552], ["Ga", 0.1684, 0.1679, 0.0555], ["Ga", 0.3341, 0.5009, 0.056], ["Ga", 0.4998, 0.8332, 0.0558], ["Ga", 0.4998, 0.3326, 0.0565], ["Ga", 0.667, 0.6665, 0.0559], ["Ga", 0.8335, 0.0006, 0.0551], ["Ga", 0.6661, 0.1661, 0.0556], ["Ga", 0.8335, 0.5004, 0.0556], ["Ga", 0.001, 0.8335, 0.0547], ["Ga", 0.9995, 0.3341, 0.0558], ["N", 0.0, 0.5, 0.0698], ["N", 0.1667, 0.8333, 0.0698], ["N", 0.0, 0.0, 0.0698], ["N", 0.1667, 0.3333, 0.0698], ["N", 0.3333, 0.6667, 0.0698], ["N", 0.3333, 0.1667, 0.0698], ["N", 0.5, 0.5, 0.0698], ["N", 0.6667, 0.8333, 0.0698], ["N", 0.5, 0.0, 0.0698], ["N", 0.6667, 0.3333, 0.0698], ["N", 0.8333, 0.6667, 0.0698], ["N", 0.8333, 0.1667, 0.0698], ["Ga", 0.0, 0.5, 0.1119], ["Ga", 0.1667, 0.8333, 0.1119], ["Ga", 0.0, 0.0, 0.1119], ["Ga", 0.1667, 0.3333, 0.1119], ["Ga", 0.3333, 0.6667, 0.1119], ["Ga", 0.3333, 0.1667, 0.1119], ["Ga", 0.5, 0.5, 0.1119], ["Ga", 0.6667, 0.8333, 0.1119], ["Ga", 0.5, 0.0, 0.1119], ["Ga", 0.6667, 0.3333, 0.1119], ["Ga", 0.8333, 0.6667, 0.1119], ["Ga", 0.8333, 0.1667, 0.1119], ["N", 0.1667, 0.6667, 0.1257], ["N", 0.3333, 1.0, 0.1257], ["N", 0.1667, 0.1667, 0.1257], ["N", 0.3333, 0.5, 0.1257], ["N", 0.5, 0.8333, 0.1257], ["N", 0.5, 0.3333, 0.1257], ["N", 0.6667, 0.6667, 0.1257], ["N", 0.8333, 1.0, 0.1257], ["N", 0.6667, 0.1667, 0.1257], ["N", 0.8333, 0.5, 0.1257], ["N", 0.0, 0.8333, 0.1257], ["N", 1.0, 0.3333, 0.1257], ["Ga", 0.1667, 0.6667, 0.1679], ["Ga", 0.3333, 1.0, 0.1679], ["Ga", 0.1667, 0.1667, 0.1679], ["Ga", 0.3333, 0.5, 0.1679], ["Ga", 0.5, 0.8333, 0.1679], ["Ga", 0.5, 0.3333, 0.1679], ["Ga", 0.6667, 0.6667, 0.1679], ["Ga", 0.8333, 1.0, 0.1679], ["Ga", 0.6667, 0.1667, 0.1679], ["Ga", 0.8333, 0.5, 0.1679], ["Ga", 0.0, 0.8333, 0.1679], ["Ga", 1.0, 0.3333, 0.1679], ["N", 0.0, 0.5, 0.1817], ["N", 0.1667, 0.8333, 0.1817], ["N", 0.0, 0.0, 0.1817], ["N", 0.1667, 0.3333, 0.1817], ["N", 0.3333, 0.6667, 0.1817], ["N", 0.3333, 0.1667, 0.1817], ["N", 0.5, 0.5, 0.1817], ["N", 0.6667, 0.8333, 0.1817], ["N", 0.5, 0.0, 0.1817], ["N", 0.6667, 0.3333, 0.1817], ["N", 0.8333, 0.6667, 0.1817], ["N", 0.8333, 0.1667, 0.1817], ["Ga", 0.0, 0.5, 0.2239], ["Ga", 0.1667, 0.8333, 0.2239], ["Ga", 0.0, 0.0, 0.2239], ["Ga", 0.1667, 0.3333, 0.2239], ["Ga", 0.3333, 0.6667, 0.2239], ["Ga", 0.3333, 0.1667, 0.2239], ["Ga", 0.5, 0.5, 0.2239], ["Ga", 0.6667, 0.8333, 0.2239], ["Ga", 0.5, 0.0, 0.2239], ["Ga", 0.6667, 0.3333, 0.2239], ["Ga", 0.8333, 0.6667, 0.2239], ["Ga", 0.8333, 0.1667, 0.2239], ["N", 0.1667, 0.6667, 0.2377], ["N", 0.3333, 1.0, 0.2377], ["N", 0.1667, 0.1667, 0.2377], ["N", 0.3333, 0.5, 0.2377], ["N", 0.5, 0.8333, 0.2377], ["N", 0.5, 0.3333, 0.2377], ["N", 0.6667, 0.6667, 0.2377], ["N", 0.8333, 1.0, 0.2377], ["N", 0.6667, 0.1667, 0.2377], ["N", 0.8333, 0.5, 0.2377], ["N", 0.0, 0.8333, 0.2377], ["N", 1.0, 0.3333, 0.2377], ["H", 0.3333, 1.0, 0.2596], ["H", 0.1667, 0.1667, 0.2596], ["H", 0.3333, 0.5, 0.2596], ["H", 0.5, 0.8333, 0.2596], ["H", 0.6667, 0.6667, 0.2596], ["H", 0.6667, 0.1667, 0.2596], ["H", 0.8333, 0.5, 0.2596], ["H", 0.0, 0.8333, 0.2596], ["H", 1.0, 0.3333, 0.2596], ["O", 0.9557, 0.4732, 0.831], ["Ta", 0.017, 0.1262, 0.6835], ["Ta", 0.8815, 0.9984, 0.7581], ["O", 0.6013, 0.1772, 0.8614], ["Ta", 0.8347, 0.8104, 0.671], ["O", 0.5395, 0.0184, 0.6407], ["O", 0.1569, 0.8222, 0.779], ["O", 0.7031, 0.756, 0.9043], ["O", 0.1523, 0.5659, 0.9184], ["O", 0.313, 0.3202, 0.828], ["O", 0.0922, 0.2939, 0.6471], ["Ta", 0.5239, 0.2143, 0.7134], ["O", 0.3784, 0.1796, 0.9605], ["O", 0.9593, 0.7666, 0.8175], ["O", 0.9493, 0.2404, 0.6939], ["Si", 0.5021, 0.825, 0.9478], ["Ta", 0.7666, 0.315, 0.8438], ["O", 0.5432, 0.3489, 0.6871], ["O", 0.2015, 0.2231, 0.7012], ["O", 0.8306, 0.1443, 0.7608], ["O", 0.4087, 0.247, 0.7383], ["O", 0.3834, 0.6364, 0.6423], ["O", 0.3564, 0.2103, 0.6427], ["O", 0.6246, 0.7919, 0.9599], ["O", 0.7055, 0.8338, 0.7486], ["Ta", 0.522, 0.0271, 0.8927], ["O", 0.2493, 0.4847, 0.7359], ["O", 0.9979, 0.5694, 0.963], ["O", 0.687, 0.6827, 0.697], ["O", 0.9044, 0.4479, 0.696], ["O", 0.0617, 0.1648, 0.8471], ["O", 0.3967, 0.4688, 0.6912], ["O", 0.6862, 0.3129, 0.7358], ["Ta", 0.9342, 0.1385, 0.8753], ["O", 0.7078, 0.1155, 0.9087], ["O", 0.8939, 0.4014, 0.7704], ["O", 0.504, 0.4693, 0.9617], ["O", 0.5274, 0.9728, 0.9602], ["O", 0.1728, 0.6031, 0.7964], ["O", 0.4383, 0.569, 0.9212], ["Ta", 0.4974, 0.631, 0.6713], ["O", 0.6978, 0.6179, 0.7852], ["O", 0.4619, 0.612, 0.8642], ["Si", 0.1822, 0.6976, 0.7698], ["Si", 0.8776, 0.2626, 0.7852], ["O", 0.8351, 0.2256, 0.9608], ["O", 0.3308, 0.7625, 0.7527], ["O", 0.9539, 0.0666, 0.7955], ["Ta", 0.2846, 0.653, 0.718], ["O", 0.7163, 0.4632, 0.8379], ["O", 0.8124, 0.2177, 0.643], ["O", 0.6979, 0.7308, 0.8423], ["Ta", 0.6463, 0.6303, 0.9367], ["O", 0.0806, 0.6078, 0.7421], ["O", 0.212, 0.7612, 0.6973], ["Ta", 0.2489, 0.4738, 0.9298], ["O", 0.8287, 0.9715, 0.6835], ["O", 0.5264, 0.9087, 0.8627], ["O", 0.3541, 0.0514, 0.6975], ["O", 0.2112, 0.874, 0.9587], ["Ta", 0.6808, 0.6531, 0.744], ["O", 0.2518, 0.2748, 0.9328], ["Si", 0.0203, 0.5809, 0.9289], ["Ta", 0.1947, 0.8999, 0.6817], ["O", 0.1857, 0.382, 0.8919], ["O", 0.5358, 0.4875, 0.642], ["O", 0.1594, 0.4011, 0.9647], ["O", 0.8575, 0.7014, 0.6429], ["O", 0.4008, 0.3322, 0.8879], ["O", 0.7564, 0.2175, 0.81], ["O", 0.5024, 0.5158, 0.7419], ["Ta", 0.0164, 0.404, 0.6686], ["O", 0.8781, 0.4394, 0.9159], ["O", 0.6263, 0.2958, 0.6408], ["O", 0.6332, 0.4794, 0.9165], ["O", 0.0307, 0.0541, 0.9617], ["O", 0.2003, 0.8746, 0.6429], ["O", 0.6667, 0.7815, 0.646], ["Ta", 0.6055, 0.7935, 0.8755], ["O", 0.3557, 0.6886, 0.9589], ["O", 0.4589, 0.7356, 0.6997], ["O", 0.2124, 0.2664, 0.7679], ["O", 0.9996, 0.1233, 0.9111], ["Si", 0.1883, 0.885, 0.9251], ["O", 0.0129, 0.8642, 0.6916], ["Ta", 0.8754, 0.4717, 0.7343], ["O", 0.0055, 0.0067, 0.6474], ["Si", 0.113, 0.1142, 0.9326], ["O", 0.7862, 0.9674, 0.8662], ["O", 0.1648, 0.0331, 0.8041], ["O", 0.1796, 0.5271, 0.6857], ["Si", 0.0963, 0.4783, 0.8199], ["O", 0.8815, 0.273, 0.8672], ["Ta", 0.4575, 0.3111, 0.9302], ["Ta", 0.3255, 0.4182, 0.8643], ["O", 0.9855, 0.0614, 0.7258], ["O", 0.3306, 0.9326, 0.9049], ["Si", 0.504, 0.3345, 0.6534], ["O", 0.5409, 0.2021, 0.915], ["O", 0.0069, 0.5133, 0.6396], ["O", 0.6566, 0.3335, 0.9609], ["O", 0.9535, 0.8692, 0.767], ["Si", 0.6541, 0.1623, 0.6548], ["Ta", 0.308, 0.3471, 0.7317], ["Ta", 0.7673, 0.6401, 0.8224], ["O", 0.2071, 0.4777, 0.8407], ["Si", 0.0583, 0.8765, 0.7921], ["O", 0.1532, 0.008, 0.9169], ["Ta", 0.1478, 0.196, 0.8067], ["Ta", 0.7428, 0.2723, 0.9342], ["O", 0.7995, 0.68, 0.9601], ["O", 0.633, 0.1592, 0.6885], ["O", 0.0342, 0.3239, 0.801], ["O", 0.0563, 0.7317, 0.9151], ["O", 0.8196, 0.6049, 0.7343], ["O", 0.5215, 0.8461, 0.9124]]}, "structure_after_r2scan": {"lattice_angstrom": [[9.567, 5.524, 0.0], [-9.567, 5.524, 0.0], [0.0, 0.0, 46.404]], "sites_fractional": [["Ga", 0.001, 0.5026, 0.603], ["Ga", 0.17, 0.8366, 0.604], ["Ga", 0.9989, 0.0032, 0.6086], ["Ga", 0.1619, 0.3324, 0.6054], ["Ga", 0.338, 0.6626, 0.606], ["Ga", 0.3326, 0.1666, 0.6039], ["Ga", 0.5015, 0.4999, 0.6024], ["Ga", 0.6653, 0.8307, 0.606], ["Ga", 0.5009, 0.9993, 0.6026], ["Ga", 0.6671, 0.3329, 0.6002], ["Ga", 0.8371, 0.6696, 0.6045], ["Ga", 0.8331, 0.1724, 0.6041], ["N", 0.1731, 0.6697, 0.5917], ["N", 0.3359, 0.0029, 0.5901], ["N", 0.1636, 0.1653, 0.5923], ["N", 0.3314, 0.4943, 0.5906], ["N", 0.5009, 0.8309, 0.5911], ["N", 0.4998, 0.333, 0.5892], ["N", 0.6685, 0.6675, 0.5905], ["N", 0.832, 0.0016, 0.593], ["N", 0.6675, 0.1674, 0.5887], ["N", 0.8334, 0.5025, 0.5902], ["N", 0.0033, 0.8397, 0.5915], ["N", 0.9986, 0.3345, 0.5896], ["Ga", 0.1686, 0.6676, 0.5491], ["Ga", 0.3338, 0.0007, 0.5484], ["Ga", 0.1653, 0.1661, 0.5496], ["Ga", 0.3323, 0.4989, 0.5487], ["Ga", 0.5003, 0.8324, 0.549], ["Ga", 0.4993, 0.3331, 0.5477], ["Ga", 0.6673, 0.6672, 0.5487], ["Ga", 0.8334, 0.0001, 0.5498], ["Ga", 0.6672, 0.1663, 0.5475], ["Ga", 0.8338, 0.5011, 0.5481], ["Ga", 0.0007, 0.8353, 0.5493], ["Ga", 0.9998, 0.3332, 0.5483], ["N", 0.0, 0.5, 0.5349], ["N", 0.1667, 0.8333, 0.5349], ["N", 0.0, 0.0, 0.5349], ["N", 0.1667, 0.3333, 0.5349], ["N", 0.3333, 0.6667, 0.5349], ["N", 0.3333, 0.1667, 0.5349], ["N", 0.5, 0.5, 0.5349], ["N", 0.6667, 0.8333, 0.5349], ["N", 0.5, 0.0, 0.5349], ["N", 0.6667, 0.3333, 0.5349], ["N", 0.8333, 0.6667, 0.5349], ["N", 0.8333, 0.1667, 0.5349], ["Ga", 0.0, 0.5, 0.4927], ["Ga", 0.1667, 0.8333, 0.4927], ["Ga", 0.0, 0.0, 0.4927], ["Ga", 0.1667, 0.3333, 0.4927], ["Ga", 0.3333, 0.6667, 0.4927], ["Ga", 0.3333, 0.1667, 0.4927], ["Ga", 0.5, 0.5, 0.4927], ["Ga", 0.6667, 0.8333, 0.4927], ["Ga", 0.5, 0.0, 0.4927], ["Ga", 0.6667, 0.3333, 0.4927], ["Ga", 0.8333, 0.6667, 0.4927], ["Ga", 0.8333, 0.1667, 0.4927], ["N", 0.1667, 0.6667, 0.4789], ["N", 0.3333, 1.0, 0.4789], ["N", 0.1667, 0.1667, 0.4789], ["N", 0.3333, 0.5, 0.4789], ["N", 0.5, 0.8333, 0.4789], ["N", 0.5, 0.3333, 0.4789], ["N", 0.6667, 0.6667, 0.4789], ["N", 0.8333, 1.0, 0.4789], ["N", 0.6667, 0.1667, 0.4789], ["N", 0.8333, 0.5, 0.4789], ["N", 0.0, 0.8333, 0.4789], ["N", 1.0, 0.3333, 0.4789], ["Ga", 0.1667, 0.6667, 0.4367], ["Ga", 0.3333, 1.0, 0.4367], ["Ga", 0.1667, 0.1667, 0.4367], ["Ga", 0.3333, 0.5, 0.4367], ["Ga", 0.5, 0.8333, 0.4367], ["Ga", 0.5, 0.3333, 0.4367], ["Ga", 0.6667, 0.6667, 0.4367], ["Ga", 0.8333, 1.0, 0.4367], ["Ga", 0.6667, 0.1667, 0.4367], ["Ga", 0.8333, 0.5, 0.4367], ["Ga", 0.0, 0.8333, 0.4367], ["Ga", 1.0, 0.3333, 0.4367], ["N", 0.0, 0.5, 0.4229], ["N", 0.1667, 0.8333, 0.4229], ["N", 0.0, 0.0, 0.4229], ["N", 0.1667, 0.3333, 0.4229], ["N", 0.3333, 0.6667, 0.4229], ["N", 0.3333, 0.1667, 0.4229], ["N", 0.5, 0.5, 0.4229], ["N", 0.6667, 0.8333, 0.4229], ["N", 0.5, 0.0, 0.4229], ["N", 0.6667, 0.3333, 0.4229], ["N", 0.8333, 0.6667, 0.4229], ["N", 0.8333, 0.1667, 0.4229], ["Ga", 0.0, 0.5, 0.3808], ["Ga", 0.1667, 0.8333, 0.3808], ["Ga", 0.0, 0.0, 0.3808], ["Ga", 0.1667, 0.3333, 0.3808], ["Ga", 0.3333, 0.6667, 0.3808], ["Ga", 0.3333, 0.1667, 0.3808], ["Ga", 0.5, 0.5, 0.3808], ["Ga", 0.6667, 0.8333, 0.3808], ["Ga", 0.5, 0.0, 0.3808], ["Ga", 0.6667, 0.3333, 0.3808], ["Ga", 0.8333, 0.6667, 0.3808], ["Ga", 0.8333, 0.1667, 0.3808], ["N", 0.1667, 0.6667, 0.367], ["N", 0.3333, 1.0, 0.367], ["N", 0.1667, 0.1667, 0.367], ["N", 0.3333, 0.5, 0.367], ["N", 0.5, 0.8333, 0.367], ["N", 0.5, 0.3333, 0.367], ["N", 0.6667, 0.6667, 0.367], ["N", 0.8333, 1.0, 0.367], ["N", 0.6667, 0.1667, 0.367], ["N", 0.8333, 0.5, 0.367], ["N", 0.0, 0.8333, 0.367], ["N", 1.0, 0.3333, 0.367], ["H", 0.3333, 1.0, 0.345], ["H", 0.1667, 0.1667, 0.345], ["H", 0.3333, 0.5, 0.345], ["H", 0.5, 0.8333, 0.345], ["H", 0.6667, 0.6667, 0.345], ["H", 0.6667, 0.1667, 0.345], ["H", 0.8333, 0.5, 0.345], ["H", 0.0, 0.8333, 0.345], ["H", 1.0, 0.3333, 0.345], ["Ga", 0.9997, 0.5022, 0.9998], ["Ga", 0.1688, 0.8332, 0.9978], ["Ga", 0.0035, 0.0032, 0.0001], ["Ga", 0.1652, 0.3359, 0.0015], ["Ga", 0.3317, 0.6659, 0.0001], ["Ga", 0.3366, 0.1652, 0.9998], ["Ga", 0.4969, 0.4924, 0.0023], ["Ga", 0.6627, 0.8272, 0.0011], ["Ga", 0.5002, 0.9967, 0.9997], ["Ga", 0.6637, 0.3319, 0.0016], ["Ga", 0.8322, 0.6651, 0.9994], ["Ga", 0.8322, 0.1699, 0.9997], ["N", 0.1671, 0.6678, 0.0136], ["N", 0.3343, 0.9979, 0.0134], ["N", 0.1708, 0.1704, 0.0137], ["N", 0.3345, 0.5014, 0.0143], ["N", 0.4995, 0.8312, 0.0148], ["N", 0.4986, 0.3294, 0.0156], ["N", 0.6649, 0.6631, 0.0144], ["N", 0.8315, 0.9995, 0.0121], ["N", 0.6644, 0.1643, 0.014], ["N", 0.8312, 0.4997, 0.0139], ["N", 0.0007, 0.8331, 0.0124], ["N", 0.9971, 0.3343, 0.0143], ["Ga", 0.167, 0.6674, 0.0555], ["Ga", 0.3336, 0.9995, 0.0554], ["Ga", 0.1681, 0.1676, 0.0558], ["Ga", 0.3337, 0.5009, 0.0561], ["Ga", 0.4996, 0.8331, 0.0562], ["Ga", 0.4996, 0.3323, 0.0567], ["Ga", 0.6667, 0.6662, 0.0561], ["Ga", 0.833, 0.0002, 0.0553], ["Ga", 0.666, 0.1659, 0.0558], ["Ga", 0.8331, 0.5002, 0.0558], ["Ga", 0.0005, 0.8329, 0.0551], ["Ga", 0.9993, 0.3339, 0.056], ["N", 0.0, 0.5, 0.0698], ["N", 0.1667, 0.8333, 0.0698], ["N", 0.0, 0.0, 0.0698], ["N", 0.1667, 0.3333, 0.0698], ["N", 0.3333, 0.6667, 0.0698], ["N", 0.3333, 0.1667, 0.0698], ["N", 0.5, 0.5, 0.0698], ["N", 0.6667, 0.8333, 0.0698], ["N", 0.5, 0.0, 0.0698], ["N", 0.6667, 0.3333, 0.0698], ["N", 0.8333, 0.6667, 0.0698], ["N", 0.8333, 0.1667, 0.0698], ["Ga", 0.0, 0.5, 0.1119], ["Ga", 0.1667, 0.8333, 0.1119], ["Ga", 0.0, 0.0, 0.1119], ["Ga", 0.1667, 0.3333, 0.1119], ["Ga", 0.3333, 0.6667, 0.1119], ["Ga", 0.3333, 0.1667, 0.1119], ["Ga", 0.5, 0.5, 0.1119], ["Ga", 0.6667, 0.8333, 0.1119], ["Ga", 0.5, 0.0, 0.1119], ["Ga", 0.6667, 0.3333, 0.1119], ["Ga", 0.8333, 0.6667, 0.1119], ["Ga", 0.8333, 0.1667, 0.1119], ["N", 0.1667, 0.6667, 0.1257], ["N", 0.3333, 1.0, 0.1257], ["N", 0.1667, 0.1667, 0.1257], ["N", 0.3333, 0.5, 0.1257], ["N", 0.5, 0.8333, 0.1257], ["N", 0.5, 0.3333, 0.1257], ["N", 0.6667, 0.6667, 0.1257], ["N", 0.8333, 1.0, 0.1257], ["N", 0.6667, 0.1667, 0.1257], ["N", 0.8333, 0.5, 0.1257], ["N", 0.0, 0.8333, 0.1257], ["N", 1.0, 0.3333, 0.1257], ["Ga", 0.1667, 0.6667, 0.1679], ["Ga", 0.3333, 1.0, 0.1679], ["Ga", 0.1667, 0.1667, 0.1679], ["Ga", 0.3333, 0.5, 0.1679], ["Ga", 0.5, 0.8333, 0.1679], ["Ga", 0.5, 0.3333, 0.1679], ["Ga", 0.6667, 0.6667, 0.1679], ["Ga", 0.8333, 1.0, 0.1679], ["Ga", 0.6667, 0.1667, 0.1679], ["Ga", 0.8333, 0.5, 0.1679], ["Ga", 0.0, 0.8333, 0.1679], ["Ga", 1.0, 0.3333, 0.1679], ["N", 0.0, 0.5, 0.1817], ["N", 0.1667, 0.8333, 0.1817], ["N", 0.0, 0.0, 0.1817], ["N", 0.1667, 0.3333, 0.1817], ["N", 0.3333, 0.6667, 0.1817], ["N", 0.3333, 0.1667, 0.1817], ["N", 0.5, 0.5, 0.1817], ["N", 0.6667, 0.8333, 0.1817], ["N", 0.5, 0.0, 0.1817], ["N", 0.6667, 0.3333, 0.1817], ["N", 0.8333, 0.6667, 0.1817], ["N", 0.8333, 0.1667, 0.1817], ["Ga", 0.0, 0.5, 0.2239], ["Ga", 0.1667, 0.8333, 0.2239], ["Ga", 0.0, 0.0, 0.2239], ["Ga", 0.1667, 0.3333, 0.2239], ["Ga", 0.3333, 0.6667, 0.2239], ["Ga", 0.3333, 0.1667, 0.2239], ["Ga", 0.5, 0.5, 0.2239], ["Ga", 0.6667, 0.8333, 0.2239], ["Ga", 0.5, 0.0, 0.2239], ["Ga", 0.6667, 0.3333, 0.2239], ["Ga", 0.8333, 0.6667, 0.2239], ["Ga", 0.8333, 0.1667, 0.2239], ["N", 0.1667, 0.6667, 0.2377], ["N", 0.3333, 1.0, 0.2377], ["N", 0.1667, 0.1667, 0.2377], ["N", 0.3333, 0.5, 0.2377], ["N", 0.5, 0.8333, 0.2377], ["N", 0.5, 0.3333, 0.2377], ["N", 0.6667, 0.6667, 0.2377], ["N", 0.8333, 1.0, 0.2377], ["N", 0.6667, 0.1667, 0.2377], ["N", 0.8333, 0.5, 0.2377], ["N", 0.0, 0.8333, 0.2377], ["N", 1.0, 0.3333, 0.2377], ["H", 0.3333, 1.0, 0.2596], ["H", 0.1667, 0.1667, 0.2596], ["H", 0.3333, 0.5, 0.2596], ["H", 0.5, 0.8333, 0.2596], ["H", 0.6667, 0.6667, 0.2596], ["H", 0.6667, 0.1667, 0.2596], ["H", 0.8333, 0.5, 0.2596], ["H", 0.0, 0.8333, 0.2596], ["H", 1.0, 0.3333, 0.2596], ["O", 0.9455, 0.453, 0.8318], ["Ta", 0.0069, 0.0875, 0.6908], ["Ta", 0.8518, 0.9816, 0.7594], ["O", 0.5908, 0.1576, 0.8622], ["Ta", 0.8167, 0.798, 0.6696], ["O", 0.5372, 0.0196, 0.641], ["O", 0.1183, 0.7948, 0.7761], ["O", 0.6879, 0.7436, 0.9058], ["O", 0.1385, 0.5421, 0.9178], ["O", 0.2974, 0.2903, 0.8276], ["O", 0.1128, 0.3245, 0.6433], ["Ta", 0.5153, 0.203, 0.7138], ["O", 0.3693, 0.1738, 0.9609], ["O", 0.9514, 0.7505, 0.8204], ["O", 0.9499, 0.2146, 0.6915], ["Si", 0.4958, 0.8197, 0.9487], ["Ta", 0.7579, 0.2982, 0.8456], ["O", 0.5304, 0.3376, 0.6879], ["O", 0.1969, 0.2128, 0.704], ["O", 0.8063, 0.1302, 0.7605], ["O", 0.404, 0.2372, 0.7397], ["O", 0.3824, 0.6351, 0.6427], ["O", 0.3555, 0.201, 0.6432], ["O", 0.6142, 0.7798, 0.961], ["O", 0.6779, 0.8074, 0.7515], ["Ta", 0.5102, 0.0108, 0.8933], ["O", 0.262, 0.4877, 0.7396], ["O", 0.9926, 0.5536, 0.963], ["O", 0.6698, 0.6582, 0.6916], ["O", 0.8915, 0.4186, 0.6969], ["O", 0.0452, 0.1446, 0.8458], ["O", 0.3861, 0.4612, 0.6933], ["O", 0.6748, 0.2998, 0.737], ["Ta", 0.9254, 0.123, 0.8753], ["O", 0.692, 0.0976, 0.9101], ["O", 0.8769, 0.3924, 0.7713], ["O", 0.4971, 0.46, 0.9626], ["O", 0.529, 0.9714, 0.9609], ["O", 0.1566, 0.5935, 0.7967], ["O", 0.4211, 0.5507, 0.9225], ["Ta", 0.4892, 0.6201, 0.6729], ["O", 0.6785, 0.5789, 0.7922], ["O", 0.4475, 0.5926, 0.8647], ["Si", 0.1626, 0.6809, 0.769], ["Si", 0.8581, 0.2509, 0.7849], ["O", 0.8302, 0.2164, 0.9611], ["O", 0.313, 0.7543, 0.7528], ["O", 0.9291, 0.0477, 0.7954], ["Ta", 0.2756, 0.6406, 0.7185], ["O", 0.7141, 0.4505, 0.846], ["O", 0.8118, 0.2127, 0.6433], ["O", 0.6917, 0.7154, 0.8461], ["Ta", 0.6374, 0.6193, 0.938], ["O", 0.068, 0.5825, 0.7416], ["O", 0.1944, 0.7448, 0.6978], ["Ta", 0.2323, 0.4456, 0.9279], ["O", 0.8184, 0.9366, 0.6956], ["O", 0.5091, 0.8876, 0.8635], ["O", 0.35, 0.0359, 0.6995], ["O", 0.1998, 0.8646, 0.9594], ["Ta", 0.6849, 0.6403, 0.7534], ["O", 0.2378, 0.2542, 0.9313], ["Si", 0.0109, 0.5628, 0.929], ["Ta", 0.1924, 0.8907, 0.6816], ["O", 0.1676, 0.3545, 0.8893], ["O", 0.5274, 0.4807, 0.6426], ["O", 0.1594, 0.3887, 0.9643], ["O", 0.8605, 0.696, 0.6433], ["O", 0.3917, 0.3197, 0.8873], ["O", 0.7435, 0.2018, 0.811], ["O", 0.5111, 0.5053, 0.744], ["Ta", 0.014, 0.3854, 0.6674], ["O", 0.8654, 0.4256, 0.9163], ["O", 0.6285, 0.2976, 0.6415], ["O", 0.6225, 0.4681, 0.9172], ["O", 0.0241, 0.0399, 0.9621], ["O", 0.2013, 0.8731, 0.6426], ["O", 0.6707, 0.7939, 0.6455], ["Ta", 0.5906, 0.7766, 0.8762], ["O", 0.3481, 0.6925, 0.9604], ["O", 0.451, 0.7285, 0.7001], ["O", 0.2106, 0.2625, 0.7688], ["O", 0.9836, 0.1031, 0.9116], ["Si", 0.1771, 0.8685, 0.9257], ["O", 0.0203, 0.8805, 0.69], ["Ta", 0.8623, 0.457, 0.7335], ["O", 0.9752, 0.0069, 0.6492], ["Si", 0.0993, 0.0939, 0.9322], ["O", 0.7713, 0.9544, 0.8675], ["O", 0.1361, 0.0114, 0.8013], ["O", 0.1642, 0.5059, 0.6893], ["Si", 0.0841, 0.4614, 0.8184], ["O", 0.8705, 0.2578, 0.8698], ["Ta", 0.4477, 0.2995, 0.93], ["Ta", 0.3128, 0.3973, 0.8626], ["O", 0.9944, 0.0523, 0.7338], ["O", 0.3202, 0.9176, 0.9061], ["Si", 0.5011, 0.3289, 0.6537], ["O", 0.5292, 0.1895, 0.9157], ["O", 0.996, 0.5051, 0.6417], ["O", 0.6488, 0.3199, 0.9618], ["O", 0.8991, 0.8255, 0.7707], ["Si", 0.6537, 0.1626, 0.6549], ["Ta", 0.3114, 0.3443, 0.7327], ["Ta", 0.7629, 0.6212, 0.8285], ["O", 0.1982, 0.4572, 0.8378], ["Si", 0.0275, 0.8505, 0.7921], ["O", 0.1378, 0.9873, 0.9165], ["Ta", 0.1324, 0.1811, 0.8053], ["Ta", 0.7324, 0.258, 0.9349], ["O", 0.7929, 0.67, 0.9606], ["O", 0.6316, 0.1579, 0.6887], ["O", 0.018, 0.3069, 0.7993], ["O", 0.0482, 0.7144, 0.9156], ["O", 0.811, 0.5964, 0.7342], ["O", 0.5113, 0.8338, 0.9133]]}, "definitions": "The barrier for holes is the channel's valence edge less the insulator's, and that for electrons is the insulator's conduction edge less the channel's. By our own rule, the glass's valence edge passes over one filled level for every 20 anions, which in oxides usually puts it 0.2 to 0.7 eV under the highest, and with nitrogen can put it further. Its conduction edge passes over up to as many empty levels that are spread over fewer than ten atoms.", "run_times": ["r²SCAN and HSE06 on the channel's crystal (4 atoms): 11 s on 16 vCPUs (Intel Xeon).", "melt, quench and vibrations of the glass with PET-MAD, 6 runs (104 atoms): 1,249 to 1,874 s each on 4 vCPUs (AMD EPYC, Intel Xeon).", "r²SCAN relaxation of the glass in the DFT code, 6 runs (104 atoms): 142 to 403 s each on 16 vCPUs (AMD EPYC, Intel Xeon).", "levels of the glass in the DFT code, once with HSE06 and twice with dielectric-dependent PBE0, 6 runs (104 atoms): 232 to 567 s each on 16 vCPUs (AMD EPYC, Intel Xeon).", "melt and quench of the insulator on the channel with PET-MAD, 10 runs (284 atoms): 684 to 1,584 s each on 16 vCPUs (AMD EPYC, Intel Xeon).", "r²SCAN relaxation of the stack in the DFT code, 10 runs (374 atoms): 424 to 780 s each on 16 vCPUs (AMD EPYC)."]}